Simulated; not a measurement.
{"formula": "RhBi4", "space_group": "Ia-3d", "property": "electric field gradients and quadrupole couplings", "method": {"name": "r²SCAN+rVV10", "program": "dft", "known_error": "In our tests on 74 crystals, 83 quadrupole couplings of various elements lay typically 10% from the measured ones, and within 25% four times in five, though small ones can be far off."}, "notes": ["The gradients are for atoms at rest. Vzz is the tensor's principal value of largest size. A coupling is the size of eQVzz/h, for the isotope's tabulated quadrupole moment Q (Stone, IAEA, INDC(NDS)-0833, 2021, and for Bi arXiv:2503.19488). The gradients are calculated with harder PAW data than usual, which can change the gradients at elements other than Bi by about a tenth.", "Spin–orbit coupling is left out, which can move the gradients at and beside Bi. In our tests it moved some heavy elements' by next to nothing, and Bi's in Bi₂Se₃ by over half."], "caution": "Some of these results are doubtful; see the notes after them.", "structure": {"cell": {"a": 15.014}, "sites": [["Rh", "24c", 0.125, 0, 0.25], ["Bi", "96h", 0.0237, 0.0634, 0.6523]], "relaxed_in": "r²SCAN+rVV10", "starting_structure": "a calculated one from the Materials Project"}, "values": {"sites": {"Rh": {"Vzz_1e21_V_per_m2": null}, "Bi": {"Vzz_1e21_V_per_m2": 25.5, "asymmetry": 0.09, "Vzz_axis": "at 86° to its shortest bond (to Rh)", "isotope": "209Bi", "quadrupole_coupling_size_MHz": 261, "highest_NQR_line_MHz": 43.4}}}, "ground_state": {"method": "r²SCAN+rVV10", "program": "dft", "energy_above_hull_meV_per_atom": 5, "magnetic_order": "none"}, "notes_on_the_results": {"notes": ["In 10²¹ V/m², Vzz comes out as −0.25 (asymmetry 0.57) at Rh. That isn't given as a value, since it changes much with the k-points.", "Among the atoms of Bi, Vzz lies along 24 different directions.", "By Löwdin's projections, Bi's p orbital along the axis of Vzz holds 0.96 electrons, and the two across it 1.05 each on average. These counts move charge from anions to cations, so they compare only between sites with like neighbours, and to about 0.03 electron. In our tests an imbalance of under 0.2 electron followed the gradient poorly."]}, "run_times": {"this_property": ["r²SCAN+rVV10 single point with electric field gradients, 2 runs (60 atoms, 800 eV cutoff): 2.8 min (32 k-points) and 5.7 min (4×4×4 k-mesh) on 16 vCPUs (AMD EPYC).", "r²SCAN+rVV10 single point (60 atoms, 4×4×4 k-mesh): 92 s on 16 vCPUs (AMD EPYC).", "Together these used 2.7 vCPU-hours."]}}